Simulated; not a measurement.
{"material": "amorphous ZnSnO₃", "defect": "interstitial Cl", "method": "These results are calculated by density functional theory, in the hybrid HSE06 unless a key names another functional. The film is modelled by 6 periodic cells, with no surface, which were chosen from 8 for a low energy and a wide gap. First the learned potential PET-MAD-S 1.6 quenched them from the melt at about 60 K/ps, with springs to keep hot anions from pairing. r²SCAN then aged each by keeping whichever of over 100 local disturbances lowered it, and r²SCAN+rVV10 relaxed it to zero stress. Plain r²SCAN then relaxed its atoms once more. Each site is a random hollow of a cell. The film only relaxes about the defect, and isn't melted or annealed with it, so an impurity that was there during growth may be bonded otherwise. The search can move the defect by a bond or more, and to another place at each charge. Our plane-wave PAW DFT code relaxed each charge at fixed volume and spin, first in r²SCAN (500 eV) from distorted starts and from the neighbouring charges' structures, and then in HSE06 (450 eV) from the best of those, at the k-point (¼, ¼, ¼), with Γ too for the band edges. Spin–orbit coupling and zero-point motion are left out. Charged cells have Kumagai and Oba's correction, and vertical levels that of Gake et al., both in our own code, with the film's dielectric constants from perturbation theory in r²SCAN, at Γ in one to three of its cells.", "known_error": "In our tests, mostly on vacancies, H and main-group guests in oxides and nitrides, a site's thermodynamic level in HSE06 moved by 0.05 eV in VASP at the same structures (root mean square), by 0.2 in a cell four times as large, and by 0.2 with 60% more starts, which moved a mean of six sites by 0.1. Most hardly moved, and a few by 1 eV or more. Those starts moved HSE06's vertical levels by 0.4 eV, and formation energies in both HSE06 and r²SCAN by 0.2, apart from two sites in Si₃N₄. Where we compared them, HSE06's gaps of such cells lay from about 1.5 eV under measured ones (SiO₂ and AlN) to about 1 over (Nb₂O₅), so whether a level near an edge is in a real film's gap isn't settled.", "check_against_measurements": "In HSE06, eleven vertical levels in amorphous oxides were 0.9 eV from measured absorption, photoemission and detrapping energies (root mean square), which misses our bar of 0.6, though an absorption also has the attraction that these leave out. The error in a change was 1.2 eV, against 2.1 for predicting none. HSE06's thermodynamic levels in two silicate glasses failed against redox potentials in melts: under 80% of pairs were in order, and changes were worse than predicting none. A melt compensates each charge and these cells don't, and the errors follow the defect's charge, by about 1 eV for each unit.", "definitions": "A level is the Fermi level at which two relaxed charges are equal in energy, whatever barrier lies between them. A vertical level keeps the atoms of its first charge, and has no attraction between electron and hole. Each method's edges are its own highest filled and lowest empty levels of the same cell with nothing added. They can be tail states, and they and the film's own traps can lie on the miscoordinated atoms that a fast quench leaves. U is the level at which a charge gains an electron less that at which it loses one. It is given only at sites where every carrier is on or beside the defect, so its mean needn't be the difference of the mean levels. A carrier counts as spread if under about half of it lies in a sphere of 15 atoms' volume. So small a cell can't hold a shallow, hydrogen-like state. A state with no unpaired electron is spin-restricted. Each method has its own state of each charge, which is the lowest that it found, except that one with a spread carrier has to be 0.7 eV lower to count, and one with a carrier trapped elsewhere 0.5 eV. Charges that weren't tried can be lower, as the film itself can trap further carriers. A bond is any contact within 0.45 Å of the covalent radii's sum that no third atom bridges at over 80°. Formation energies have the Fermi level at the method's own valence edge, and exchange atoms with Cl₂ molecules. They leave out what the glass itself gained, where undoing the defect shows a gain. An atom's spin or share is that in its Voronoi cell.", "charges_tried": ["+1", "0", "−1"], "site": "1 of 6", "place_angstrom": [7.73, 10.29, 2.45], "the_host_cells_atoms_by_number_of_bonds_in_r2scan": {"O": {"2": 1, "3": 37, "4": 25}, "Sn": {"4": 1, "5": 3, "6": 17}, "Zn": {"4": 13, "5": 8}}, "structure_before_relaxing_made_from_the_r2scan_host": {"lattice_angstrom": [[10.799, 0.252, 0.291], [0.252, 10.941, -0.074], [0.291, -0.074, 10.643]], "positions_angstrom": {"O1": [6.51, 0.92, 1.59], "O2": [8.51, 8.46, 8.79], "O3": [3.35, 7.03, 10.05], "O4": [1.83, 7.25, 5.17], "O5": [8.7, 5.5, 8.69], "O6": [9.95, 6.02, 1.6], "O7": [6.91, 10.3, 9.82], "O8": [4.83, 1.74, 10.33], "O9": [7.88, 2.51, 9.58], "O10": [3.38, 1.54, 7.78], "O11": [5.25, 3.6, 7.55], "O12": [9.6, 1.03, 5.96], "O13": [0.93, 9.76, 4.57], "O14": [3.6, 4.59, 0.73], "O15": [1.62, 7.01, 1.68], "O16": [9.94, 3.93, 10.55], "O17": [7.92, 3.6, 6.75], "O18": [5.85, 6.64, 6.92], "O19": [7.98, 9.49, 5.99], "O20": [0.37, 5.46, 3.86], "O21": [3.72, 10.07, 10.21], "O22": [7.04, 3.66, 1.33], "O23": [10.04, 3.41, 4.67], "O24": [1.67, 1.72, 10.28], "O25": [6.2, 4.75, 9.78], "O26": [8.6, 6.66, 6.14], "O27": [9.25, 11.02, 8.39], "O28": [8.6, 8.75, 1.28], "O29": [1.96, 3.29, 6.01], "O30": [10.8, 5.48, 7.01], "O31": [9.49, 2.58, 2.19], "O32": [4.8, 1.53, 5.27], "O33": [3.15, 5.47, 6.84], "O34": [3.21, 10.28, 5.42], "O35": [1.3, 3.38, 1.96], "O36": [5.71, 9.14, 1.21], "O37": [1.4, 10.39, 7.95], "O38": [10.59, 8.8, 6.87], "O39": [5.91, 4.59, 4.98], "O40": [3.18, 5.03, 4.1], "O41": [9.2, 10.91, 3.46], "O42": [5.79, 10.15, 3.89], "O43": [6.98, 7.64, 3.64], "O44": [5.98, 7.48, 9.57], "O45": [0.38, 8.91, 0.02], "O46": [1.98, 4.32, 9.0], "O47": [11.11, 6.68, 9.24], "O48": [5.64, 9.64, 7.41], "O49": [2.97, 8.11, 7.64], "O50": [1.06, 10.74, 1.96], "O51": [4.67, 7.82, 4.86], "O52": [1.94, 1.51, 4.16], "O53": [9.42, 0.45, 0.53], "O54": [4.78, 3.0, 2.86], "O55": [8.41, 5.19, 3.49], "O56": [4.76, 6.61, 2.02], "O57": [3.22, 8.94, 2.57], "O58": [7.09, 2.25, 4.18], "O59": [9.94, 8.42, 3.5], "O60": [6.85, 1.24, 7.35], "O61": [3.83, 0.55, 2.27], "O62": [10.58, 2.77, 7.88], "O63": [7.37, 6.58, 0.84], "Sn64": [2.48, 10.59, 3.38], "Sn65": [10.82, 4.52, 8.84], "Sn66": [9.68, 7.17, 7.73], "Sn67": [8.8, 1.93, 7.72], "Sn68": [8.12, 4.8, 10.51], "Sn69": [9.74, 9.96, 5.19], "Sn70": [7.51, 10.16, 7.87], "Sn71": [2.51, 0.41, 9.1], "Sn72": [6.2, 2.79, 5.97], "Sn73": [8.1, 1.92, 0.8], "Sn74": [10.1, 9.98, 1.9], "Sn75": [10.3, 4.42, 2.87], "Sn76": [1.59, 5.22, 5.44], "Sn77": [5.09, 10.94, 0.46], "Sn78": [5.5, 1.13, 3.38], "Sn79": [1.82, 8.97, 6.3], "Sn80": [7.45, 8.41, 10.55], "Sn81": [4.7, 6.2, 0.04], "Sn82": [5.17, 8.38, 2.98], "Sn83": [8.53, 7.08, 2.59], "Sn84": [4.56, 5.96, 5.49], "Zn85": [5.11, 9.93, 5.66], "Zn86": [2.45, 8.61, 0.64], "Zn87": [6.69, 4.13, 3.25], "Zn88": [0.41, 2.14, 5.58], "Zn89": [4.82, 8.05, 8.12], "Zn90": [9.0, 1.83, 4.1], "Zn91": [2.35, 6.45, 8.49], "Zn92": [0.93, 7.38, 3.45], "Zn93": [10.67, 10.22, 9.44], "Zn94": [3.22, 3.55, 7.62], "Zn95": [0.45, 1.55, 1.29], "Zn96": [11.11, 7.16, 0.51], "Zn97": [2.97, 1.35, 5.91], "Zn98": [5.0, 3.22, 0.96], "Zn99": [6.78, 5.19, 7.82], "Zn100": [5.9, 2.32, 8.89], "Zn101": [7.08, 7.7, 5.61], "Zn102": [2.95, 5.79, 2.3], "Zn103": [2.87, 3.06, 3.32], "Zn104": [9.0, 4.88, 5.54], "Zn105": [2.08, 3.57, 0.09], "Cl106": [7.73, 10.29, 2.45]}}, "gap_in_hse06_ev": 2.4, "gap_in_r2scan_ev": 1.2, "levels": [{"charges": "+1/0", "above_valence_edge_in_hse06_ev": 2.41, "below_conduction_edge_in_hse06_ev": -0.01, "above_valence_edge_in_r2scan_ev": 1.31, "notes_on_hse06": ["Here it lies above the conduction edge, so charge 0 is at best metastable."]}, {"charges": "0/−1", "above_valence_edge_in_hse06_ev": 1.06, "below_conduction_edge_in_hse06_ev": 1.34, "above_valence_edge_in_r2scan_ev": 0.23}, {"charges": "+1/−1", "above_valence_edge_in_hse06_ev": 1.74, "below_conduction_edge_in_hse06_ev": 0.67, "above_valence_edge_in_r2scan_ev": 0.77}], "vertical_levels": [{"from_charge": "0", "to_charge": "+1", "above_valence_edge_in_hse06_ev": 0.0, "below_conduction_edge_in_hse06_ev": 2.4}, {"from_charge": "0", "to_charge": "−1", "above_valence_edge_in_hse06_ev": 3.23, "below_conduction_edge_in_hse06_ev": -0.83, "notes_on_hse06": ["Here it lies within the conduction band."]}], "u_by_charge_in_hse06_ev": {"0": -1.35}, "states_in_hse06": [{"charge": "+1", "unpaired_electrons": 0, "carriers": "on or beside the defect", "lowest_of_the_charges_tried_at_fermi_levels": "below 1.74 eV", "formation_energy_in_hse06_ev": 0.77, "formation_energy_in_r2scan_ev": 1.35, "correction_included_in_hse06_ev": 0.31, "bonds_of_the_added_Cl": "O at 1.73, O at 2.10, Sn at 2.58 Å", "new_bonds_between_anions": ["O42–Cl106 at 1.73 Å"], "unpaired_electrons_tried_in_either_method": [0, 2], "starts": {"HSE06": 1, "r²SCAN": 18}, "largest_force_ev_per_angstrom": 0.036, "relaxed_positions_of_atoms_that_moved_over_0.15_angstrom": {"O1": [6.45, 1.09, 1.49], "O19": [8.08, 9.38, 6.1], "O42": [5.65, 10.02, 3.94], "O54": [4.69, 3.14, 2.75], "O58": [7.09, 2.4, 4.11], "Sn78": [5.47, 1.39, 3.27], "Sn82": [5.09, 8.22, 2.92], "Zn85": [4.97, 9.58, 5.73], "Cl106": [7.32, 10.37, 3.67]}}, {"charge": "0", "unpaired_electrons": 1, "carriers": "on or beside the defect", "formation_energy_in_hse06_ev": 3.19, "formation_energy_in_r2scan_ev": 2.66, "bonds_of_the_added_Cl": "Sn at 2.57 Å", "atoms_with_most_spin": [{"atom": "Cl106", "spin": 0.47}, {"atom": "O41", "spin": 0.32, "from_the_added_atom_angstrom": 2.3, "bonds": "Zn at 1.95, Sn at 2.03, Sn at 2.09 Å"}, {"atom": "O42", "spin": 0.2, "from_the_added_atom_angstrom": 2.4, "bonds": "Zn at 1.89, Sn at 2.07, Sn at 2.11 Å"}], "other_minima": [{"uncorrected_energy_over_this_in_hse06_ev": -0.3, "unpaired_electrons": 1, "carriers": "some trapped elsewhere in the film"}], "unpaired_electrons_tried_in_either_method": [1], "starts": {"HSE06": 3, "r²SCAN": 24}, "largest_force_ev_per_angstrom": 0.011, "relaxed_positions_of_atoms_that_moved_over_0.15_angstrom": {"O1": [6.41, 1.11, 1.48], "O19": [8.12, 9.41, 6.1], "O41": [9.76, 11.07, 3.48], "O42": [5.28, 10.16, 3.88], "O50": [1.2, 10.69, 1.86], "Zn85": [4.99, 9.74, 5.7], "Cl106": [7.6, 10.41, 3.53]}}, {"charge": "−1", "unpaired_electrons": 0, "lowest_of_the_charges_tried_at_fermi_levels": "above 1.74 eV", "formation_energy_in_hse06_ev": 4.25, "formation_energy_in_r2scan_ev": 2.89, "correction_included_in_hse06_ev": -0.12, "bonds_of_the_added_Cl": "Sn at 2.36 Å", "unpaired_electrons_tried_in_either_method": [0], "starts": {"HSE06": 2, "r²SCAN": 16}, "largest_force_ev_per_angstrom": 0.01, "relaxed_positions_of_atoms_that_moved_over_0.15_angstrom": {"O2": [8.62, 8.48, 8.92], "O6": [9.8, 6.02, 1.6], "O10": [3.44, 1.73, 7.84], "O13": [1.27, 9.79, 4.66], "O15": [1.54, 6.78, 1.7], "O19": [8.38, 9.38, 6.14], "O21": [3.8, 10.08, 10.0], "O34": [3.26, 10.46, 6.54], "O36": [5.74, 9.25, 1.31], "O37": [1.31, 10.22, 8.15], "O38": [10.75, 8.76, 6.92], "O41": [9.73, 11.01, 3.56], "O42": [4.45, 10.18, 3.96], "O48": [6.01, 9.31, 7.1], "O49": [3.05, 7.94, 7.7], "O50": [1.15, 10.76, 1.81], "O51": [4.49, 7.71, 4.79], "O52": [2.06, 1.41, 4.15], "O57": [3.09, 8.85, 2.27], "O61": [3.81, 0.66, 2.03], "Sn64": [2.59, 10.59, 3.16], "Sn69": [10.04, 10.0, 5.28], "Sn71": [2.52, 0.38, 8.89], "Sn79": [1.95, 8.92, 6.43], "Sn82": [4.98, 8.36, 2.98], "Zn85": [5.03, 10.26, 5.79], "Zn86": [2.41, 8.59, 0.46], "Zn101": [7.05, 7.81, 5.72], "Cl106": [7.1, 10.42, 4.03]}}]}